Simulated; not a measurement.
{"formula": "Ca3Ag2Ge", "space_group": "P-3m1", "property": "relaxed structure and formation energy", "method": {"name": "r²SCAN", "program": "dft", "known_error": "On alloys and other crystals with few anions or none in our tests, it missed measured formation enthalpies by 0.05 eV per atom and volumes by 1.5% on average. Its competing phases and elements may have used any of our builds. Put on one zero, their energies agreed within 0.13 meV per atom in nine of ten, but about one magnetic run in fifty ended in another state."}, "notes": ["A learned potential took the relaxation's first steps, and DFT finished it. No distortion of lower symmetry was looked for, except any that an order of spins or orbitals brings, so the crystal may be unstable against one.", "The hull is built from a list of measured and predicted phases of these elements, in the same method. Most of those were relaxed by a learned potential and then loosely by DFT, which in a few left the potential's cell as it was.", "In our tests the cohesive energies of 22 transition metals missed by 0.4 eV per atom on average, and a compound carries its elements' errors in proportion.", "The states at the Fermi level are averaged over about 0.1 eV.", "A label such as Ca1 counts that element's sites, in the structure's order.", "The formation energy is relative to fcc Ca, fcc Ag and diamond Ge.", "Our list of phases has no other structure of this formula, so none was compared."], "values": {"formation_energy_eV_per_atom": -0.453, "energy_above_hull_meV_per_atom": 49, "cohesive_energy_eV_per_atom": 3.1, "band_gap_eV": 0.0, "states_at_fermi_level_per_eV_per_atom": 0.33, "unenhanced_sommerfeld_coefficient_mJ_per_K2_per_mol_of_atoms": 0.78, "density_g_per_cm3": 4.66, "volume_Å3_per_atom": 24.29, "magnetic_order": "none", "dimensions_of_bonding": 3, "is_polar": false, "nearest_neighbours_Å": {"Ca–Ge": 3.08, "Ca–Ag": 3.1}, "neighbours": {"Ca1": "5 Ag (1 at 3.10, 3 at 3.20 and 1 at 3.24 Å), 3 Ge at 3.12 Å and 6 Ca (3 at 3.62 and 3 at 3.66 Å)", "Ca2": "4 Ag (3 at 3.15 and 1 at 3.24 Å), 4 Ge (3 at 3.17 and 1 at 3.18 Å) and 6 Ca at 3.62 Å", "Ca3": "1 Ge at 3.08 Å, 7 Ag (3 at 3.12, 3 at 3.18 and 1 at 3.19 Å) and 6 Ca (3 at 3.66 and 3 at 3.72 Å)", "Ag1": "8 Ca (2 at 3.10 and 6 at 3.15 Å) [cube]", "Ag2": "8 Ca (6 at 3.18 and 2 at 3.24 Å) and 6 Ag at 3.63 Å", "Ag3": "8 Ca at 3.12 to 3.24 Å and 3 Ag at 3.63 Å", "Ge": "8 Ca at 3.08 to 3.18 Å [cube]"}, "shortest_distances_of_other_pairs_Å": {"Ag–Ge": 3.66}, "lowest_mixture_of_other_formulas": [{"formula": "CaAg2", "space_group": "Imma", "share_of_atoms": 0.5, "formation_energy_eV_per_atom": -0.28, "structure_is_from": "the Materials Project"}, {"formula": "Ca2Ge", "space_group": "Pnma", "share_of_atoms": 0.5, "formation_energy_eV_per_atom": -0.723, "structure_is_from": "the Materials Project"}], "energy_above_that_mixture_meV_per_atom": 49}, "structure": {"cell": {"a": 5.15, "c": 12.686}, "sites": [["Ca", "2c", 0, 0, 0.2443], ["Ca", "2d", "1/3", "2/3", 0.0815], ["Ca", "2d", "1/3", "2/3", 0.5881], ["Ag", "1a", 0, 0, 0], ["Ag", "1b", 0, 0, 0.5], ["Ag", "2d", "1/3", "2/3", 0.3366], ["Ge", "2d", "1/3", "2/3", 0.831]], "relaxed_in": "r²SCAN", "before_relaxation": {"source": "a calculated one from the Alexandria database", "space_group": "P-3m1", "cell": {"a": 5.187, "c": 12.787}, "sites": [["Ca", "2c", 0, 0, 0.2446], ["Ca", "2d", "1/3", "2/3", 0.082], ["Ca", "2d", "1/3", "2/3", 0.5884], ["Ag", "1a", 0, 0, 0], ["Ag", "1b", 0, 0, 0.5], ["Ag", "2d", "1/3", "2/3", 0.3362], ["Ge", "2d", "1/3", "2/3", 0.8322]]}}, "notes_on_the_results": {"notes": ["The relaxed crystal is itself among the listed phases, one from Alexandria.", "No lower state came from starting with parallel spins."]}, "run_times": {"relaxation_and_ground_state": ["The learned potential PET-MAD, first guess at the structure, which DFT may not use (12 atoms): 12 s on 4 vCPUs (Intel Xeon).", "r²SCAN single point, 5 runs (12 atoms): from 7 s (144 k-points, light settings) to 34 s (144 k-points, spin-polarised, light settings) on 4 vCPUs (Intel Xeon), summing to 2.0 min.", "r²SCAN relaxation (12 atoms, 144 k-points, 4 steps): 11 s on 4 vCPUs (AMD EPYC 9R45).", "r²SCAN single point with band energies (12 atoms, 192 k-points, bands at 110 k-points): 32 s on 4 vCPUs (Intel Xeon 6975P-C).", "Together these used 12 vCPU-minutes."]}}